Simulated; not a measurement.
{"formula": "LiSnAsF6", "space_group": "P3", "property": "effective masses", "method": {"name": "r²SCAN+rVV10 without spin–orbit coupling or phonons, as the bare bands' conductivity masses, averaged over each edge's carriers at 300 K", "program": "The DFT code and BoltzTraP2 26.3.1", "known_error": "We have no test on bands as narrow as its holes', whose masses depend strongly on the functional, and whose real carriers often hop as small polarons, while in our tests the electrons' masses of 12 semiconductors were 8% off HSE06's."}, "notes": ["A carrier's mass is the harmonic mean over directions.", "The distance to the next band is the least at one k-point, among the states within 0.1 eV of the edge.", "Spin–orbit coupling on its heavy atoms can change the masses markedly.", "Coordinates of k are in the reciprocal axes of the conventional cell.", "The remaining notes are on the crystal's structure and ground state.", "The gap of a halide in r²SCAN+rVV10 is typically 25 to 35% too narrow, by our tests."], "values": {"electron_mass_mₑ": 1.3, "electron_masses_by_direction_mₑ": {"in the ab plane": 1.4, "along c": 1.1}, "electron_density_of_states_mass_mₑ": 2.0, "effective_density_of_conduction_states_at_300_K_per_cm3": 7.2e+19, "conduction_bottom_at": "near k = (0.67, −0.33, 0.03)", "distance_to_the_next_conduction_band_eV": 0.63, "hole_mass_mₑ": 6.1, "hole_masses_by_direction_mₑ": {"in the ab plane": 8.8, "along c": 3.8}, "hole_density_of_states_mass_mₑ": 8.5, "effective_density_of_valence_states_at_300_K_per_cm3": 6.2e+20, "valence_top_at": "near k = (0.33, 0.33, 0.33)", "distance_to_the_next_valence_band_eV": 1.62}, "structure": {"cell": {"a": 5.619, "c": 4.859}, "sites": [["Li", "1a", 0, 0, 0], ["Sn", "1b", "1/3", "2/3", 0.4229], ["As", "1c", "2/3", "1/3", 0.9331], ["F", "3d", 0.0968, 0.7514, 0.1548], ["F", "3d", 0.3716, 0.1482, 0.7232]], "relaxed_in": "r²SCAN+rVV10", "starting_structure": "a calculated one from the Alexandria database"}, "ground_state": {"method": "r²SCAN+rVV10", "program": "dft", "energy_above_hull_meV_per_atom": 106, "magnetic_order": "none"}, "run_times": {"this_property": ["r²SCAN+rVV10 single point with band energies, 2 runs (9 atoms, 80 k-points): 8 s (bands at 1 k-point) and 18 s (bands at 88 k-points) on 4 vCPUs (Intel Xeon).", "r²SCAN+rVV10 single point with band energies, 4 runs (9 atoms, 80 k-points): from 4 s (bands at 178 k-points) to 13 s (bands at 320 k-points) on 16 vCPUs, summing to 37 s.", "BoltzTraP2, band interpolation and Boltzmann transport (9 atoms, 2 bands, 522 irreducible k-points): 11 s on 4 vCPUs (AMD EPYC).", "Together these used 12 vCPU-minutes."]}}